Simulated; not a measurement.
{"material": "amorphous Sn₀.₉Zr₀.₁O₂ on AlGaAs₂", "family": "amorphous insulators on silicon, germanium and other cubic channels", "design": {"channel": "AlGaAs2", "host": "Sn", "guest": "Zr", "share": 0.1, "nitrogen": 0}, "what": "one periodic stack of amorphous Sn₀.₉Zr₀.₁O₂ and AlGaAs₂(001), with two interfaces", "formula": "Al24Ga24Sn41Zr5As40O104", "method": "A stack is periodic, with two abrupt interfaces on AlGaAs₂(001), and has no native oxide, interlayer, hydrogen or fixed charge. Both of the channel's faces end in Al and Ga. The insulator has just enough extra anions to take the electrons of the faces' cut bonds. The channel is an unstrained, ordered cell of eight atoms, and not a random alloy. The insulator was melted and quenched between the faces by the learned potential PET-MAD, with every mass set to 25 u, under restraints that keep the channel whole, its back bonds free of anions, the anions apart and the film unpolarised. Then r²SCAN relaxed it for up to about eight steps at one k-point, with the channel's inner planes held, and lined up the two sides by the potentials at their atoms. The insulator's edges are medians over 6 cells of the glass alone, which PET-MAD quenched and r²SCAN relaxed. They are from PBE0 with 1/ε∞ of exact exchange, in one snapshot of PET-MAD's zero-point and 300 K vibrations. The channel's edges are HSE06's at r²SCAN's lattice, with the valence edge raised as spin–orbit coupling raises r²SCAN's. The code is our DFT code, but for the channel's lattice and spin–orbit shift and the glass's ε∞, which are VASP's.", "check_against_measurements": {"summary": "This method failed its check, against internal photoemission from one group on 12 channels and photoemission from seven groups on silicon. Between channels, a change in the insulator's conduction edge over the channel's valence edge was 0.68 eV off (root mean square), where 0.5 was allowed and predicting no change gives 0.70. A change of insulator was 0.69 eV off for electrons, against 0.64, and 0.87 for holes, against 0.92. Without silica, both were about twice as far off as predicting no change. Against internal photoemission, the conduction edges of insulators other than silica lay 0.5 eV too low on silicon, on average, and 0.5 eV too high on germanium. Barriers for holes were 0.7 eV too high on average, and Al₂O₃'s and HfO₂'s on silicon 0.9 to 2.3 eV too high. Nine of the alloy channels weren't compared, SiGe among them. The channel's gap, which the barrier for electrons subtracts, is unchecked, as are the density, the permittivity and the bonds.", "properties": {}}, "caveats": ["The potential feels no long-range field, and it sets where the ions near the interface end up, and so the interface's dipole. Melting eight pairs again in r²SCAN moved their mean barriers by up to 0.7 eV, and the standard errors leave that out.", "A stack has a gap if r²SCAN gives it over 0.3 eV at its one k-point. The others are averaged in, and the mean is unsound if they are the majority.", "By our own rule, a cell is partly crystallised if its cations' strongest Bragg peak is over half a perfect crystal's. Glassy ones have 0.15 to 0.4 of it, and some lie between.", "The hybrid's gaps of these glasses can miss those of real films by about 2 eV either way. Silica's is 9.9 eV against a measured 8.9 (Afanas'ev and Stesmans, 2000)."], "this_stack": {"electron_barrier_ev": null, "hole_barrier_ev": null, "r2scan_gap_at_one_k_point_ev": 0.016}, "mean_of_all_stacks": {"electron_barrier_ev": null, "hole_barrier_ev": null, "percent_with_a_gap": 0.0}, "partly_crystallised": false, "strongest_bragg_peak_of_the_cations": 0.264, "mean_atom_of_the_channel_faces": {"bonds_to_insulator_anions": 2.0, "bonds_to_insulator_cations": 0.062, "bonds_along_the_face": 0.0, "share_with_under_four_bonds": 0.0}, "largest_force_left_ev_angstrom": 0.053, "quench_ps": 14.1, "structure_from_learned_potential": {"lattice_angstrom": [[11.347, 0.0, 0.0], [0.0, 11.347, 0.0], [0.0, 0.0, 32.677]], "sites_fractional": [["Al", 0.0441, 0.0036, 0.4375], ["Ga", 0.242, 0.225, 0.428], ["Al", 0.964, 0.4619, 0.4426], ["Ga", 0.2845, 0.7586, 0.4384], ["Al", 0.4668, 0.9855, 0.432], ["Ga", 0.7805, 0.2426, 0.4328], ["Al", 0.5552, 0.4872, 0.4488], ["Ga", 0.7107, 0.7352, 0.4379], ["As", 0.1172, 0.3728, 0.3939], ["As", 0.3741, 0.1201, 0.3843], ["As", 0.1311, 0.858, 0.3924], ["As", 0.3891, 0.6053, 0.3979], ["As", 0.6306, 0.3591, 0.3931], ["As", 0.8945, 0.1082, 0.3908], ["As", 0.615, 0.8747, 0.3906], ["As", 0.8718, 0.6226, 0.3973], ["Al", 0.0006, 0.2487, 0.3475], ["Ga", 0.2421, 0.9908, 0.3468], ["Al", 0.9944, 0.7432, 0.3503], ["Ga", 0.2515, 0.5012, 0.3519], ["Al", 0.5017, 0.2517, 0.3469], ["Ga", 0.7501, 0.9944, 0.3492], ["Al", 0.4939, 0.7408, 0.3498], ["Ga", 0.7509, 0.4987, 0.351], ["As", 0.1246, 0.125, 0.3039], ["As", 0.3754, 0.375, 0.3039], ["As", 0.1246, 0.625, 0.3039], ["As", 0.3754, 0.875, 0.3039], ["As", 0.6246, 0.125, 0.3039], ["As", 0.8754, 0.375, 0.3039], ["As", 0.6246, 0.625, 0.3039], ["As", 0.8754, 0.875, 0.3039], ["Al", 0.0, 0.0, 0.2604], ["Ga", 0.25, 0.25, 0.2604], ["Al", 0.0, 0.5, 0.2604], ["Ga", 0.25, 0.75, 0.2604], ["Al", 0.5, 0.0, 0.2604], ["Ga", 0.75, 0.25, 0.2604], ["Al", 0.5, 0.5, 0.2604], ["Ga", 0.75, 0.75, 0.2604], ["As", 0.1246, 0.375, 0.217], ["As", 0.3754, 0.125, 0.217], ["As", 0.1246, 0.875, 0.217], ["As", 0.3754, 0.625, 0.217], ["As", 0.6246, 0.375, 0.217], ["As", 0.8754, 0.125, 0.217], ["As", 0.6246, 0.875, 0.217], ["As", 0.8754, 0.625, 0.217], ["Al", 0.0, 0.25, 0.1736], ["Ga", 0.25, 0.0, 0.1736], ["Al", 0.0, 0.75, 0.1736], ["Ga", 0.25, 0.5, 0.1736], ["Al", 0.5, 0.25, 0.1736], ["Ga", 0.75, 0.0, 0.1736], ["Al", 0.5, 0.75, 0.1736], ["Ga", 0.75, 0.5, 0.1736], ["As", 0.1246, 0.125, 0.1302], ["As", 0.3754, 0.375, 0.1302], ["As", 0.1246, 0.625, 0.1302], ["As", 0.3754, 0.875, 0.1302], ["As", 0.6246, 0.125, 0.1302], ["As", 0.8754, 0.375, 0.1302], ["As", 0.6246, 0.625, 0.1302], ["As", 0.8754, 0.875, 0.1302], ["Al", 0.9987, 0.0004, 0.0879], ["Ga", 0.2507, 0.2544, 0.0835], ["Al", 0.0032, 0.4954, 0.0841], ["Ga", 0.2501, 0.7527, 0.0849], ["Al", 0.4969, 0.9991, 0.0855], ["Ga", 0.7508, 0.2525, 0.0858], ["Al", 0.4941, 0.5009, 0.0847], ["Ga", 0.7551, 0.7482, 0.0875], ["As", 0.1318, 0.3814, 0.0372], ["As", 0.3653, 0.118, 0.04], ["As", 0.117, 0.8793, 0.0437], ["As", 0.3698, 0.627, 0.0407], ["As", 0.6176, 0.3704, 0.0421], ["As", 0.8847, 0.1299, 0.0445], ["As", 0.6356, 0.8768, 0.0465], ["As", 0.8712, 0.6208, 0.0419], ["Al", 0.0142, 0.2403, 0.9961], ["Ga", 0.2089, 0.0229, 0.9947], ["Al", 0.0067, 0.7384, 0.0007], ["Ga", 0.2269, 0.5389, 0.9886], ["Al", 0.5126, 0.2223, 0.9987], ["Ga", 0.7439, 0.0191, 0.0041], ["Al", 0.518, 0.7458, 0.0043], ["Ga", 0.7194, 0.5191, 0.0008], ["O", 0.3304, 0.9115, 0.6698], ["O", 0.9505, 0.0286, 0.7758], ["O", 0.4542, 0.2651, 0.8582], ["O", 0.0437, 0.7895, 0.5529], ["Sn", 0.4549, 0.0112, 0.5755], ["Sn", 0.3968, 0.0926, 0.854], ["Sn", 0.4629, 0.245, 0.5134], ["O", 0.7199, 0.9945, 0.8751], ["O", 0.3539, 0.0948, 0.5332], ["O", 0.0525, 0.4851, 0.8225], ["O", 0.2668, 0.1857, 0.7436], ["Sn", 0.8442, 0.296, 0.6085], ["O", 0.3758, 0.2659, 0.6767], ["Sn", 0.272, 0.8497, 0.8114], ["O", 0.046, 0.2392, 0.5005], ["O", 0.3789, 0.8802, 0.4517], ["O", 0.4883, 0.034, 0.9069], ["O", 0.5865, 0.91, 0.5457], ["O", 0.7394, 0.8564, 0.4807], ["O", 0.8852, 0.4406, 0.8704], ["O", 0.4544, 0.8581, 0.977], ["O", 0.1164, 0.6566, 0.9763], ["Sn", 0.0546, 0.3838, 0.5418], ["O", 0.1961, 0.9903, 0.7254], ["O", 0.1839, 0.2723, 0.5648], ["O", 0.0077, 0.5741, 0.6561], ["O", 0.2427, 0.6825, 0.8348], ["Sn", 0.8888, 0.614, 0.6108], ["O", 0.7473, 0.4923, 0.9448], ["O", 0.7917, 0.9611, 0.6336], ["O", 0.2575, 0.4409, 0.6239], ["O", 0.2451, 0.6998, 0.66], ["O", 0.4845, 0.0607, 0.7184], ["O", 0.6214, 0.1208, 0.9834], ["O", 0.1955, 0.5195, 0.5443], ["Sn", 0.8853, 0.8338, 0.517], ["O", 0.8377, 0.78, 0.743], ["O", 0.086, 0.0489, 0.5506], ["O", 0.111, 0.9133, 0.804], ["Zr", 0.1386, 0.0873, 0.7765], ["O", 0.1038, 0.139, 0.9675], ["Sn", 0.1046, 0.1224, 0.9003], ["Sn", 0.835, 0.3509, 0.9209], ["Sn", 0.1655, 0.5906, 0.7868], ["O", 0.5434, 0.0737, 0.8154], ["O", 0.8576, 0.3638, 0.4547], ["Sn", 0.3116, 0.3477, 0.7286], ["O", 0.5912, 0.5638, 0.7559], ["Sn", 0.9515, 0.8524, 0.7835], ["Sn", 0.3447, 0.5039, 0.5747], ["O", 0.8039, 0.7443, 0.5724], ["Sn", 0.5054, 0.5767, 0.7039], ["O", 0.6232, 0.4324, 0.8195], ["O", 0.2833, 0.452, 0.7806], ["O", 0.9362, 0.0661, 0.6921], ["Sn", 0.2053, 0.8279, 0.7031], ["Sn", 0.3923, 0.8744, 0.9224], ["Sn", 0.9914, 0.3226, 0.8357], ["O", 0.03, 0.8099, 0.7102], ["Sn", 0.9202, 0.1217, 0.5188], ["Sn", 0.1054, 0.81, 0.9226], ["O", 0.6829, 0.2865, 0.7379], ["O", 0.3047, 0.2614, 0.4812], ["O", 0.5329, 0.8948, 0.6184], ["O", 0.219, 0.7174, 0.4872], ["O", 0.8155, 0.987, 0.5456], ["Sn", 0.6837, 0.9522, 0.8162], ["O", 0.8067, 0.5021, 0.7188], ["O", 0.2725, 0.1713, 0.8949], ["Sn", 0.6515, 0.0936, 0.9212], ["Sn", 0.3807, 0.3508, 0.91], ["O", 0.9674, 0.9745, 0.4837], ["O", 0.0881, 0.5829, 0.7301], ["O", 0.3907, 0.1112, 0.6197], ["O", 0.1544, 0.3689, 0.6958], ["O", 0.2608, 0.7519, 0.7577], ["Sn", 0.3292, 0.0864, 0.6911], ["O", 0.7274, 0.7738, 0.9288], ["O", 0.5744, 0.4509, 0.6725], ["O", 0.8902, 0.2778, 0.5514], ["O", 0.4462, 0.2718, 0.956], ["O", 0.8024, 0.5798, 0.7957], ["O", 0.1011, 0.1832, 0.8322], ["O", 0.7176, 0.0679, 0.7668], ["O", 0.4607, 0.594, 0.8295], ["Sn", 0.0454, 0.2264, 0.682], ["Sn", 0.7264, 0.3764, 0.6806], ["O", 0.3131, 0.8812, 0.5842], ["Zr", 0.1741, 0.5318, 0.6721], ["O", 0.2832, 0.4886, 0.9381], ["O", 0.3041, 0.0331, 0.804], ["Sn", 0.0879, 0.6421, 0.514], ["O", 0.309, 0.4395, 0.8614], ["O", 0.8597, 0.297, 0.7937], ["O", 0.0141, 0.6927, 0.8008], ["Zr", 0.6315, 0.6219, 0.9181], ["O", 0.9643, 0.8299, 0.9596], ["O", 0.8769, 0.2845, 0.6983], ["O", 0.486, 0.7267, 0.9031], ["O", 0.9397, 0.6977, 0.4867], ["O", 0.5887, 0.8098, 0.8058], ["Sn", 0.9226, 0.9037, 0.6685], ["O", 0.7878, 0.0044, 0.9491], ["O", 0.9762, 0.2469, 0.8941], ["O", 0.7029, 0.2506, 0.9055], ["O", 0.6049, 0.6325, 0.9835], ["O", 0.5753, 0.1382, 0.5457], ["Sn", 0.5578, 0.1592, 0.759], ["O", 0.3407, 0.5147, 0.7053], ["Sn", 0.7408, 0.4258, 0.7738], ["O", 0.9125, 0.3287, 0.9731], ["O", 0.5342, 0.0822, 0.4673], ["O", 0.4588, 0.309, 0.7669], ["Sn", 0.6267, 0.639, 0.8123], ["O", 0.7268, 0.6352, 0.8651], ["Zr", 0.8415, 0.8714, 0.9044], ["O", 0.0752, 0.8961, 0.6371], ["O", 0.7062, 0.2472, 0.6382], ["O", 0.9687, 0.7252, 0.8879], ["Sn", 0.865, 0.1596, 0.7452], ["O", 0.6266, 0.6155, 0.4592], ["O", 0.3452, 0.9126, 0.8644], ["Sn", 0.6974, 0.8739, 0.5946], ["O", 0.0468, 0.4816, 0.488], ["O", 0.0408, 0.2122, 0.745], ["Sn", 0.3973, 0.7789, 0.6332], ["O", 0.9749, 0.5381, 0.5634], ["O", 0.2608, 0.738, 0.9142], ["Sn", 0.4413, 0.4137, 0.8175], ["O", 0.5051, 0.7267, 0.6775], ["O", 0.4985, 0.4966, 0.9058], ["O", 0.5212, 0.3906, 0.4884], ["Sn", 0.2959, 0.2611, 0.6184], ["O", 0.1862, 0.148, 0.654], ["O", 0.0336, 0.9618, 0.8947], ["O", 0.8353, 0.8589, 0.8309], ["Zr", 0.3543, 0.6068, 0.8841], ["Sn", 0.9116, 0.6069, 0.8447], ["O", 0.2311, 0.9446, 0.945], ["O", 0.7733, 0.1451, 0.4834], ["Sn", 0.6608, 0.0172, 0.5031], ["O", 0.4107, 0.3405, 0.5686], ["O", 0.1623, 0.0932, 0.4548], ["O", 0.8491, 0.7301, 0.6584], ["O", 0.4254, 0.6442, 0.593], ["Sn", 0.1968, 0.1515, 0.515], ["Sn", 0.1401, 0.9097, 0.5826], ["O", 0.0075, 0.2904, 0.626], ["O", 0.7992, 0.4653, 0.6252], ["Sn", 0.9199, 0.6467, 0.7122]]}, "structure_after_r2scan": {"lattice_angstrom": [[11.347, 0.0, 0.0], [0.0, 11.347, 0.0], [0.0, 0.0, 32.677]], "sites_fractional": [["Al", 0.0459, 0.0124, 0.4366], ["Ga", 0.2445, 0.2318, 0.4275], ["Al", 0.9692, 0.4674, 0.4409], ["Ga", 0.2848, 0.7673, 0.4382], ["Al", 0.4706, 0.9909, 0.431], ["Ga", 0.7805, 0.251, 0.4316], ["Al", 0.5523, 0.4981, 0.4477], ["Ga", 0.7133, 0.7434, 0.4374], ["As", 0.121, 0.3773, 0.3933], ["As", 0.375, 0.1251, 0.3842], ["As", 0.132, 0.8634, 0.3921], ["As", 0.3882, 0.6107, 0.3978], ["As", 0.6307, 0.3663, 0.3929], ["As", 0.894, 0.1126, 0.3904], ["As", 0.6181, 0.8793, 0.3897], ["As", 0.8731, 0.628, 0.3975], ["Al", 0.0029, 0.2516, 0.3476], ["Ga", 0.2445, 0.9941, 0.3466], ["Al", 0.9961, 0.7456, 0.3499], ["Ga", 0.254, 0.503, 0.3508], ["Al", 0.504, 0.2544, 0.3466], ["Ga", 0.752, 0.9982, 0.3482], ["Al", 0.4959, 0.7434, 0.3497], ["Ga", 0.7532, 0.5026, 0.3506], ["As", 0.1246, 0.125, 0.3039], ["As", 0.3754, 0.375, 0.3039], ["As", 0.1246, 0.625, 0.3039], ["As", 0.3754, 0.875, 0.3039], ["As", 0.6246, 0.125, 0.3039], ["As", 0.8754, 0.375, 0.3039], ["As", 0.6246, 0.625, 0.3039], ["As", 0.8754, 0.875, 0.3039], ["Al", 0.0, 0.0, 0.2604], ["Ga", 0.25, 0.25, 0.2604], ["Al", 0.0, 0.5, 0.2604], ["Ga", 0.25, 0.75, 0.2604], ["Al", 0.5, 0.0, 0.2604], ["Ga", 0.75, 0.25, 0.2604], ["Al", 0.5, 0.5, 0.2604], ["Ga", 0.75, 0.75, 0.2604], ["As", 0.1246, 0.375, 0.217], ["As", 0.3754, 0.125, 0.217], ["As", 0.1246, 0.875, 0.217], ["As", 0.3754, 0.625, 0.217], ["As", 0.6246, 0.375, 0.217], ["As", 0.8754, 0.125, 0.217], ["As", 0.6246, 0.875, 0.217], ["As", 0.8754, 0.625, 0.217], ["Al", 0.0, 0.25, 0.1736], ["Ga", 0.25, 0.0, 0.1736], ["Al", 0.0, 0.75, 0.1736], ["Ga", 0.25, 0.5, 0.1736], ["Al", 0.5, 0.25, 0.1736], ["Ga", 0.75, 0.0, 0.1736], ["Al", 0.5, 0.75, 0.1736], ["Ga", 0.75, 0.5, 0.1736], ["As", 0.1246, 0.125, 0.1302], ["As", 0.3754, 0.375, 0.1302], ["As", 0.1246, 0.625, 0.1302], ["As", 0.3754, 0.875, 0.1302], ["As", 0.6246, 0.125, 0.1302], ["As", 0.8754, 0.375, 0.1302], ["As", 0.6246, 0.625, 0.1302], ["As", 0.8754, 0.875, 0.1302], ["Al", 0.996, 0.0027, 0.0879], ["Ga", 0.2489, 0.2563, 0.0844], ["Al", 0.001, 0.4974, 0.0844], ["Ga", 0.2489, 0.7532, 0.0861], ["Al", 0.4963, 0.0002, 0.0858], ["Ga", 0.7474, 0.2553, 0.0865], ["Al", 0.492, 0.5024, 0.0847], ["Ga", 0.7525, 0.7504, 0.0878], ["As", 0.1327, 0.3873, 0.0371], ["As", 0.3638, 0.1199, 0.0407], ["As", 0.1153, 0.8779, 0.0443], ["As", 0.3673, 0.6308, 0.0401], ["As", 0.6145, 0.372, 0.0412], ["As", 0.8799, 0.1333, 0.0445], ["As", 0.634, 0.8796, 0.0455], ["As", 0.867, 0.6215, 0.0419], ["Al", 0.0114, 0.2458, 0.999], ["Ga", 0.2115, 0.0196, 0.9979], ["Al", 0.9994, 0.7424, 0.0016], ["Ga", 0.2234, 0.5465, 0.9882], ["Al", 0.5063, 0.2259, 0.9984], ["Ga", 0.7402, 0.0236, 0.0037], ["Al", 0.5143, 0.7507, 0.0037], ["Ga", 0.7158, 0.5215, 0.0005], ["O", 0.3329, 0.9229, 0.6695], ["O", 0.9495, 0.0365, 0.7747], ["O", 0.4484, 0.2711, 0.8585], ["O", 0.0461, 0.7999, 0.552], ["Sn", 0.4564, 0.023, 0.5749], ["Sn", 0.3898, 0.0994, 0.8536], ["Sn", 0.4637, 0.2573, 0.5131], ["O", 0.7143, 0.002, 0.8747], ["O", 0.3565, 0.1037, 0.5319], ["O", 0.0492, 0.4922, 0.8224], ["O", 0.2662, 0.1954, 0.7416], ["Sn", 0.841, 0.3117, 0.606], ["O", 0.3752, 0.2795, 0.6757], ["Sn", 0.27, 0.858, 0.8102], ["O", 0.0491, 0.2495, 0.4996], ["O", 0.3833, 0.8854, 0.4509], ["O", 0.4828, 0.0403, 0.9062], ["O", 0.5863, 0.9219, 0.5444], ["O", 0.7404, 0.8664, 0.4799], ["O", 0.8868, 0.4403, 0.8709], ["O", 0.4452, 0.8608, 0.9764], ["O", 0.1104, 0.6656, 0.974], ["Sn", 0.0587, 0.3943, 0.5406], ["O", 0.1924, 0.0041, 0.7222], ["O", 0.1863, 0.2818, 0.5641], ["O", 0.0082, 0.5859, 0.6557], ["O", 0.2434, 0.6901, 0.8332], ["Sn", 0.8907, 0.6264, 0.6097], ["O", 0.7454, 0.4949, 0.944], ["O", 0.7967, 0.973, 0.6303], ["O", 0.2581, 0.4549, 0.6228], ["O", 0.2462, 0.7117, 0.6598], ["O", 0.4845, 0.0746, 0.7166], ["O", 0.6155, 0.1243, 0.9825], ["O", 0.2008, 0.5293, 0.5425], ["Sn", 0.8873, 0.8452, 0.5157], ["O", 0.8376, 0.7829, 0.7447], ["O", 0.0878, 0.0591, 0.5495], ["O", 0.1098, 0.9232, 0.8029], ["Zr", 0.1374, 0.0981, 0.7754], ["O", 0.1016, 0.1402, 0.9719], ["Sn", 0.1046, 0.1132, 0.9097], ["Sn", 0.8342, 0.3521, 0.921], ["Sn", 0.1609, 0.5977, 0.7871], ["O", 0.539, 0.0811, 0.8147], ["O", 0.8628, 0.3693, 0.4528], ["Sn", 0.309, 0.3582, 0.7282], ["O", 0.5932, 0.5743, 0.7552], ["Sn", 0.9497, 0.8602, 0.7844], ["Sn", 0.3481, 0.5174, 0.5738], ["O", 0.8051, 0.755, 0.5711], ["Sn", 0.5053, 0.5884, 0.7039], ["O", 0.6212, 0.4363, 0.8179], ["O", 0.2809, 0.4624, 0.7799], ["O", 0.9322, 0.0754, 0.6901], ["Sn", 0.2031, 0.841, 0.7018], ["Sn", 0.3867, 0.881, 0.9217], ["Sn", 0.9924, 0.3268, 0.8358], ["O", 0.0274, 0.8201, 0.7088], ["Sn", 0.9218, 0.1334, 0.5175], ["Sn", 0.0975, 0.8048, 0.9247], ["O", 0.6766, 0.2974, 0.7364], ["O", 0.3063, 0.2718, 0.4807], ["O", 0.5358, 0.9073, 0.6179], ["O", 0.2196, 0.727, 0.4868], ["O", 0.8168, 0.9992, 0.5443], ["Sn", 0.6801, 0.9614, 0.816], ["O", 0.8068, 0.5105, 0.7177], ["O", 0.2613, 0.1717, 0.8928], ["Sn", 0.6462, 0.0988, 0.9211], ["Sn", 0.3795, 0.3617, 0.9101], ["O", 0.969, 0.9848, 0.4828], ["O", 0.0862, 0.5937, 0.7301], ["O", 0.3916, 0.1241, 0.6187], ["O", 0.1526, 0.3807, 0.6948], ["O", 0.2589, 0.7648, 0.7563], ["Sn", 0.3281, 0.0989, 0.6895], ["O", 0.721, 0.7812, 0.9271], ["O", 0.5741, 0.4648, 0.6712], ["O", 0.8919, 0.2907, 0.5497], ["O", 0.4365, 0.2747, 0.9557], ["O", 0.8033, 0.5831, 0.7957], ["O", 0.1114, 0.2105, 0.8225], ["O", 0.7156, 0.0779, 0.7663], ["O", 0.4604, 0.6, 0.8287], ["Sn", 0.0428, 0.2375, 0.68], ["Sn", 0.724, 0.3864, 0.6794], ["O", 0.3163, 0.8931, 0.5838], ["Zr", 0.1749, 0.5437, 0.6716], ["O", 0.2796, 0.4992, 0.9369], ["O", 0.3035, 0.0402, 0.8022], ["Sn", 0.0886, 0.6513, 0.5134], ["O", 0.3075, 0.4476, 0.8608], ["O", 0.8602, 0.3032, 0.7924], ["O", 0.0125, 0.7017, 0.8029], ["Zr", 0.6295, 0.6271, 0.9185], ["O", 0.9556, 0.8342, 0.9605], ["O", 0.8714, 0.292, 0.6971], ["O", 0.4823, 0.7325, 0.9025], ["O", 0.9421, 0.7088, 0.4857], ["O", 0.59, 0.8162, 0.8056], ["Sn", 0.9238, 0.9142, 0.6664], ["O", 0.7847, 0.0109, 0.9482], ["O", 0.9802, 0.2378, 0.8923], ["O", 0.7002, 0.2552, 0.9054], ["O", 0.602, 0.637, 0.9825], ["O", 0.5769, 0.1506, 0.5446], ["Sn", 0.5556, 0.1685, 0.7588], ["O", 0.3411, 0.5248, 0.7048], ["Sn", 0.7413, 0.4312, 0.773], ["O", 0.9187, 0.3339, 0.9713], ["O", 0.5382, 0.0891, 0.4655], ["O", 0.4548, 0.3165, 0.7672], ["Sn", 0.6268, 0.6448, 0.812], ["O", 0.7259, 0.6374, 0.8647], ["Zr", 0.8377, 0.8791, 0.9045], ["O", 0.0777, 0.9072, 0.636], ["O", 0.7034, 0.2617, 0.6355], ["O", 0.9639, 0.7255, 0.8889], ["Sn", 0.8649, 0.1658, 0.7436], ["O", 0.6276, 0.6243, 0.4579], ["O", 0.3422, 0.919, 0.8632], ["Sn", 0.6989, 0.8854, 0.5928], ["O", 0.0487, 0.4912, 0.4869], ["O", 0.0386, 0.2183, 0.7413], ["Sn", 0.3998, 0.7921, 0.633], ["O", 0.9818, 0.5502, 0.5632], ["O", 0.2564, 0.7466, 0.9127], ["Sn", 0.4394, 0.4204, 0.8177], ["O", 0.5073, 0.7374, 0.677], ["O", 0.4967, 0.5026, 0.9049], ["O", 0.5224, 0.4014, 0.4877], ["Sn", 0.2972, 0.2747, 0.6174], ["O", 0.1854, 0.1622, 0.652], ["O", 0.0301, 0.959, 0.8958], ["O", 0.8327, 0.8701, 0.8311], ["Zr", 0.351, 0.6152, 0.8836], ["Sn", 0.9095, 0.6092, 0.8453], ["O", 0.224, 0.9543, 0.9446], ["O", 0.7757, 0.1556, 0.4824], ["Sn", 0.6631, 0.0279, 0.502], ["O", 0.4129, 0.353, 0.5682], ["O", 0.1651, 0.1005, 0.4542], ["O", 0.8488, 0.7416, 0.6579], ["O", 0.4263, 0.6578, 0.5928], ["Sn", 0.199, 0.1608, 0.5142], ["Sn", 0.1427, 0.9199, 0.5814], ["O", 0.0033, 0.3029, 0.6248], ["O", 0.7987, 0.4793, 0.6236], ["Sn", 0.919, 0.6565, 0.7114]]}, "definitions": "The barrier for holes is the channel's valence edge less the insulator's, and that for electrons is the insulator's conduction edge less the channel's. By our own rule, the glass's valence edge passes over one filled level for every 20 anions, which in oxides usually puts it 0.2 to 0.7 eV under the highest, and with nitrogen can put it further. Its conduction edge passes over up to as many empty levels that are spread over fewer than ten atoms.", "notes_on_the_results": {"why_null": "Most of this design's stacks have no gap, so charge can cross their interfaces and pin the line-up. The mean barriers are left null, as are those of each stack with no gap."}, "run_times": ["r²SCAN and HSE06 on the channel's crystal in our DFT code (8 atoms): 41 s on 16 vCPUs (AMD EPYC).", "melt, quench and vibrations of the glass with PET-MAD, 6 runs (111 atoms): 1,731 to 2,697 s each on 4 vCPUs (AMD EPYC).", "r²SCAN relaxation of the glass in our DFT code, 6 runs (111 atoms): 116 to 517 s each on 16 vCPUs (AMD EPYC, Intel Xeon).", "levels of the glass in our DFT code, once with HSE06 and twice with dielectric-dependent PBE0, 6 runs (111 atoms): 345 to 764 s each on 16 vCPUs (AMD EPYC, Intel Xeon).", "melt and quench of the insulator on the channel with PET-MAD, 10 runs (238 atoms): 561 to 1,138 s each on 16 vCPUs (AMD EPYC, Intel Xeon).", "r²SCAN relaxation of the stack in our DFT code, 10 runs (238 atoms): 282 to 430 s each on 16 vCPUs (AMD EPYC, Intel Xeon)."]}